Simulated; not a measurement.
{"formula": "Cu", "space_group": "R-3m", "property": "surface energy and work function", "of": {"face": "(0 1 -1 2)", "terminations": ["Cu, with Cu at 0.95 Å and Cu at 1.18 Å beneath it as cut", "Cu, with Cu at 0.23 Å beneath it as cut"]}, "method": {"name": "r²SCAN on a slab", "program": "dft", "known_error": "In our r²SCAN tests, work functions were 0.2 eV too low on average and up to 0.7 (37 faces of 16 crystals), and five elements' mean surface energies within 21% of measurement; compounds' are untested."}, "notes": ["The surface stress is rough: in our test on one face of a metal, it went from 0.8 to 1.9 N/m with the mesh and the thickness.", "The cut breaks 62.0 Cu–Cu (2.53 to 2.54 Å) bonds per nm², for the two new faces together.", "The slab's two sides differ, so its energy and stress are their means, and any pair of numbers is in the order of the terminations.", "The slab is bare and stoichiometric. A learned potential (PET-OMat) chose its cut and starting positions, from which r²SCAN relaxed it, with its middle held. A reconstruction may have been missed, and no other thickness was tried."], "caution": "The crystal's structure or ground state is in some doubt; see the notes after the results.", "values": {"mean_surface_energy_J_per_m2": 1.75, "work_function_eV": [4.59, 4.59], "mean_tensile_surface_stress_averaged_over_directions_N_per_m": 1.3, "outer_atoms_move_out_from_slab_middle_A": [{"Cu": -0.13}, {"Cu": -0.11}]}, "measured": ["Measured on Cu (Fm-3m): mean surface energy 1.75 J/m² (in ultra high vacuum or helium).", "Measured on Cu (Fm-3m): mean surface energy 1.7 J/m² (solid-vapor).", "Measured on Cu (Fm-3m): mean surface energy 1.67 J/m².", "Measured on Cu (Fm-3m): work function 4.7 eV (photoelectric).", "Measured on Cu (phase not stated): work function 4.65 eV (polycrystal or average over low-index faces).", "Measured on Cu (fcc, Fm-3m): work function 4.65 eV (polycrystal, photoelectric).", "Measured on Cu (Fm-3m): work function 4.8 eV (photoelectric)."], "structure": {"cell": {"a": 2.526, "c": 18.635}, "sites": [["Cu", "3a", 0, 0, 0], ["Cu", "6c", 0, 0, 0.2224]], "relaxed_in": "r²SCAN", "starting_structure": "a calculated one from the Alexandria database", "slab": {"atoms": 21, "thickness_A": 14.9, "surface_cell": {"a": 2.53, "b": 6.38, "gamma": 90.0}}}, "ground_state": {"method": "r²SCAN", "program": "dft", "energy_above_hull_meV_per_atom": 6, "magnetic_order": "none"}, "notes_on_the_results": {"notes": ["Another cut of this face gives 1.75 J/m².", "The remaining notes are on the crystal's structure and ground state.", "Another structure of this formula, a measured one (COD 9013014) in space group Fm-3m, lies 6 meV per atom below the crystal."]}, "run_times": {"this_property": ["The learned potential PET-OMat, first guess at the structure, which DFT may not use (3 atoms): 5 s on 4 vCPUs (AMD EPYC).", "The learned potential PET-OMat, screening and relaxations of candidate slabs, 3 runs (at most 112 atoms): from 27 s (1 face) to 70 s (13 faces) on 16 vCPUs, summing to 2.3 min.", "r²SCAN relaxation in a fixed cell, 4 runs (cell with vacuum, 4 steps): from 7 s (9 atoms, 225 k-points) to 95 s (42 atoms, 45 k-points) on 16 vCPUs, summing to 3.1 min.", "r²SCAN single point, 5 runs: from 19 s (9 atoms, 484 k-points, cell with vacuum) to 2.2 min (6 atoms, 3,410 k-points) on 4 vCPUs (Intel Xeon), summing to 5.3 min.", "r²SCAN single point, 3 runs (cell with vacuum): from 28 s (21 atoms, 198 k-points) to 62 s (42 atoms, 110 k-points) on 16 vCPUs, summing to 2.3 min.", "Together these used 2.4 vCPU-hours.", "These runs were for 4 cuts of its faces together."]}}